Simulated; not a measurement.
{"formula": "C19H16BrP", "space_group": "P2_1", "property": "effective masses", "method": {"name": "r²SCAN+rVV10 without spin–orbit coupling or phonons, as the bare bands' conductivity masses, averaged over each edge's carriers at 300 K", "program": "The DFT code and BoltzTraP2 26.3.1"}, "notes": ["A carrier's mass is the harmonic mean over directions.", "The distance to the next band is the least at one k-point, among the states within 0.1 eV of the edge.", "Coordinates of k are in the reciprocal axes of the conventional cell.", "The remaining notes are on the crystal's structure and ground state.", "In a crystal of molecules, the gap in r²SCAN+rVV10 was typically 35 to 45% narrower than by G₀W₀ in our tests."], "caution": "Some of these results are doubtful; see the notes after them.", "structure": {"cell": {"a": 10.057, "b": 6.897, "c": 10.754, "beta": 101.16}, "sites": [["C", "2a", 0.0056, 0, 0.323], ["C", "2a", 0.0268, 0.6931, 0.6606], ["C", "2a", 0.0715, 0.3211, 0.4], ["C", "2a", 0.1259, 0.2945, 0.0721], ["C", "2a", 0.1373, 0.9354, 0.3672], ["C", "2a", 0.1726, 0.4955, 0.1297], ["C", "2a", 0.1891, 0.1304, 0.8709], ["C", "2a", 0.1909, 0.2766, 0.9576], ["C", "2a", 0.2045, 0.2577, 0.4443], ["C", "2a", 0.2362, 0.0631, 0.4268], ["C", "2a", 0.2584, 0.5784, 0.0427], ["C", "2a", 0.2654, 0.1534, 0.7751], ["C", "2a", 0.2658, 0.4456, 0.9448], ["C", "2a", 0.3271, 0.7506, 0.0468], ["C", "2a", 0.341, 0.4752, 0.8469], ["C", "2a", 0.3418, 0.3167, 0.7609], ["C", "2a", 0.4006, 0.7891, 0.9507], ["C", "2a", 0.4068, 0.659, 0.8547], ["C", "2a", 0.422, 0.3139, 0.6575], ["H", "2a", 0.0153, 0.2846, 0.0459], ["H", "2a", 0.0444, 0.471, 0.4136], ["H", "2a", 0.0713, 0.3999, 0.7225], ["H", "2a", 0.0872, 0.5903, 0.1367], ["H", "2a", 0.1297, 0.7436, 0.6946], ["H", "2a", 0.1343, -0.0038, 0.8763], ["H", "2a", 0.1578, 0.1775, 0.14], ["H", "2a", 0.1633, 0.7847, 0.3552], ["H", "2a", 0.2321, 0.4809, 0.2257], ["H", "2a", 0.2677, 0.035, 0.7091], ["H", "2a", 0.2565, 0.5679, 0.5525], ["H", "2a", 0.3246, 0.8586, 0.1198], ["H", "2a", 0.3388, 0.0104, 0.4599], ["H", "2a", 0.4415, 0.1641, 0.6333], ["H", "2a", 0.4517, 0.927, 0.9503], ["H", "2a", 0.4793, 0.8823, 0.3142], ["P", "2a", 0.3388, 0.4299, 0.5055], ["Br", "2a", 0.4951, 0.2555, 0.2689]], "relaxed_in": "r²SCAN+rVV10", "starting_structure": "a measured one from the Crystallography Open Database"}, "values": {"electron_mass_mₑ": 2.0, "electron_masses_by_direction_mₑ": {"along b": 0.85, "at 4° from the normal to the ab plane": 3.8, "at 4° from a": 20}, "electron_density_of_states_mass_mₑ": 3.3, "effective_density_of_conduction_states_at_300_K_per_cm3": 1.5e+20, "conduction_bottom_at": "zone-boundary point k = (0.5, 0, −0.5)", "distance_to_the_next_conduction_band_eV": 0.01, "hole_mass_mₑ": 3.0, "hole_masses_by_direction_mₑ": {"at 12° from [10−1]": 1.4, "at 16° from [101]": 6.4, "along b": 9.9}, "hole_density_of_states_mass_mₑ": 3.6, "effective_density_of_valence_states_at_300_K_per_cm3": 1.7e+20, "valence_top_at": "zone-boundary point k = (0.5, 0, −0.5)", "distance_to_the_next_valence_band_eV": 0.0}, "ground_state": {"method": "r²SCAN+rVV10", "program": "dft", "energy_above_hull_meV_per_atom": 184, "magnetic_order": "none"}, "notes_on_the_results": {"on_the_method": {"known_error": "We have no test on crystals of molecules or on bands as narrow as its holes', whose masses depend strongly on the functional, and whose real carriers often hop as small polarons."}}, "run_times": {"this_property": ["r²SCAN+rVV10 single point with band energies, 6 runs (74 atoms, 18 k-points): from 15 s (bands at 1 k-point) to 2.6 min (bands at 264 k-points) on 16 vCPUs, summing to 9.3 min.", "BoltzTraP2, band interpolation and Boltzmann transport (74 atoms, 4 bands, 439 irreducible k-points): 3 s on 4 vCPUs (AMD EPYC).", "Together these used 2.5 vCPU-hours."]}}